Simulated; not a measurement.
{"formula": "Ca2Mn2Si2C", "space_group": "I4/mmm", "property": "relaxed structure and formation energy", "method": {"name": "r²SCAN+rVV10", "program": "dft", "known_error": "On layered crystals in our tests, it missed measured formation enthalpies by 0.08 eV per atom and volumes by 1.9% on average. Its competing phases and elements may have used any of our builds. Put on one zero, their energies agreed within 0.13 meV per atom in nine of ten, but about one magnetic run in fifty ended in another state."}, "notes": ["A learned potential took the relaxation's first steps, and DFT finished it. No distortion of lower symmetry was looked for, except any that an order of spins or orbitals brings, so the crystal may be unstable against one.", "The hull is built from a list of measured and predicted phases of these elements, in the same method. Most of those were relaxed by a learned potential and then loosely by DFT, which in a few left the potential's cell as it was.", "In our tests the cohesive energies of 22 transition metals missed by 0.4 eV per atom on average, and a compound carries its elements' errors in proportion.", "The states at the Fermi level are averaged over about 0.1 eV.", "Our list of phases has no other structure of this formula, so none was compared.", "r²SCAN+rVV10 can give a metal moments that are too large, or that the real one lacks, and can choose the wrong order."], "caution": "Some of these results are doubtful; see the notes after them.", "structure": {"cell": {"a": 4.037, "c": 14.911}, "sites": [["Ca", "4e", 0, 0, 0.1691], ["Mn", "4c", 0, 0.5, 0], ["Si", "4e", 0, 0, 0.3896], ["C", "2a", 0, 0, 0]], "relaxed_in": "r²SCAN+rVV10", "before_relaxation": {"source": "a calculated one from the Alexandria database", "space_group": "I4/mmm", "cell": {"a": 3.893, "c": 15.124}, "sites": [["Ca", "4e", 0, 0, 0.1666], ["Mn", "4c", 0, 0.5, 0], ["Si", "4e", 0, 0, 0.402], ["C", "2a", 0, 0, 0]]}}, "values": {"formation_energy_eV_per_atom": -0.338, "energy_above_hull_meV_per_atom": 121, "cohesive_energy_eV_per_atom": 4.44, "band_gap_eV": 0.0, "states_at_fermi_level_per_eV_per_atom": 0.33, "unenhanced_sommerfeld_coefficient_mJ_per_K2_per_mol_of_atoms": 0.78, "density_g_per_cm3": 3.53, "volume_Å3_per_atom": 17.36, "magnetic_order": "antiferromagnetic", "kind_of_order_is_decided_in_this_method": false, "net_moment_μB_per_formula_unit": 0.0, "dimensions_of_bonding": 3, "is_polar": false, "nearest_neighbours_Å": {"Mn–C": 2.02, "Ca–C": 2.52, "Mn–Si": 2.6}, "neighbours": {"Ca": "1 C at 2.52 Å, 5 Si (4 at 2.99 and 1 at 3.29 Å) and 4 Mn at 3.23 Å", "Mn": "2 C at 2.02 Å (180° apart), 4 Si at 2.60 Å, 4 Mn at 2.85 Å and 4 Ca at 3.23 Å", "Si": "4 Mn at 2.60 Å, 5 Ca (4 at 2.99 and 1 at 3.29 Å) and 1 Si at 3.29 Å", "C": "4 Mn at 2.02 Å and 2 Ca at 2.52 Å [CMn₄Ca₂ octahedron]"}, "shortest_distances_of_other_pairs_Å": {"Ca–Ca": 3.74}, "lowest_mixture_of_other_formulas": [{"formula": "CaMn2Si2", "space_group": "I4/mmm", "share_of_atoms": 0.476, "formation_energy_eV_per_atom": -0.5, "structure_is_by_analogy": true}, {"formula": "CaMnSi", "space_group": "P4/nmm", "share_of_atoms": 0.286, "formation_energy_eV_per_atom": -0.528, "structure_is_from": "the Materials Project"}, {"formula": "Ca2C3", "space_group": "C2/m", "share_of_atoms": 0.238, "formation_energy_eV_per_atom": -0.296, "structure_is_from": "our own calculations"}], "energy_above_that_mixture_meV_per_atom": 121}, "notes_on_the_results": {"notes": ["The crystal's strongest bonds, judged by their lengths, formed layers before its relaxation, and now form a three-dimensional network. A bond that joins them, Ca–Si, has shortened from 3.56 to 3.29 Å.", "The formation energy is relative to fcc Ca, antiferromagnetic δ-Mn (lower in r²SCAN+rVV10 than its usual form), diamond Si and graphite.", "The magnetic order is undecided, since the lowest states are too close to rank with confidence."]}, "run_times": {"relaxation_and_ground_state": ["The learned potential PET-OMat, first guess at the structure, which DFT may not use (7 atoms): 7 s on 4 vCPUs (Intel Xeon).", "r²SCAN+rVV10 single point, 13 runs (7 atoms): from 4 s (72 k-points, spin-polarised) to 10 s (400 k-points, spin-polarised, light settings) on 4 vCPUs (AMD EPYC), summing to 94 s.", "r²SCAN+rVV10 single point, 18 runs (spin-polarised): from 5 s (14 atoms, 196 k-points, light settings) to 37 s (28 atoms, 144 k-points, light settings) on 16 vCPUs, summing to 3.8 min.", "r²SCAN+rVV10 relaxation, 5 runs (spin-polarised): from 9 s (7 atoms, 400 k-points, 2 steps) to 20 s (14 atoms, 200 k-points, 7 steps) on 16 vCPUs (AMD EPYC), summing to 69 s.", "r²SCAN+rVV10 single point with band energies (14 atoms, 392 k-points, bands at 111 k-points, spin-polarised): 21 s on 16 vCPUs (AMD EPYC).", "Together these used 92 vCPU-minutes."]}}